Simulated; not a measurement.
{"formula": "NbRuB3", "space_group": "Cmcm", "property": "magnetic moments under pressure", "method": {"name": "r²SCAN, from cells of slightly less and more volume with the shape and atoms relaxed, at 0 K", "program": "dft", "known_error": "In our tests of r²SCAN on three strongly magnetic metals, the net moment's fall with pressure was within 12% of the measured one in two of them, but three times too small in YFe₂, and in 29 crystals whose d ln m/d ln V was 1 or more, another meta-GGA found no magnetic order in half, and typically differed by a factor of two in the rest."}, "caution": "Some of these results are doubtful; see the notes after them.", "structure": {"cell": {"a": 3.343, "b": 18.376, "c": 3.068}, "sites": [["Nb", "4c", 0, 0.0736, 0.25], ["Ru", "4c", 0, 0.7993, 0.25], ["B", "4c", 0, 0.375, 0.25], ["B", "4c", 0, 0.4752, 0.25], ["B", "4c", 0, 0.6786, 0.25]], "relaxed_in": "r²SCAN", "starting_structure": "a calculated one from the Alexandria database"}, "values": {"log_moment_slope_with_log_volume": null, "hydrostatic_bulk_modulus_GPa": 296}, "ground_state": {"method": "r²SCAN", "program": "dft", "energy_above_hull_meV_per_atom": 0, "magnetic_order": "antiferromagnetic", "kind_of_order_is_decided_in_this_method": false}, "notes_on_the_results": {"notes": ["With 2% less and more volume (steps of 0.02 in ln V), and the shape and atoms relaxed, in the same magnetic order, the pressure changes by +5.98 and −5.84 GPa, which is a bulk modulus of 296 GPa. Each 1% of volume changes a by 0.30%, b by 0.27% and c by 0.44%.", "The moments are lost when squeezed, so no slope is given. From the squeezed cell to the stretched one, the integral of the spin density's size is 0.000, 0.061 and 0.071 μB per atom.", "Its elastic constants didn't settle whether the structure is mechanically stable, and these results are for it with its symmetry kept.", "The remaining notes are on the crystal's structure and ground state.", "The magnetic order is undecided, since the lowest states are too close to rank with confidence. Only some starts reach its moments, and DFT often gives such a metal moments that the real one lacks, so this one's may not be real."]}, "run_times": {"this_property": ["r²SCAN relaxation in a fixed cell, 9 runs (20 atoms, 484 k-points, spin-polarised): from 34 s (2 steps) to 70 s (3 steps) on 16 vCPUs (AMD EPYC), summing to 7.9 min."]}}